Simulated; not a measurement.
{"formula": "Ag2GaAlTe4", "space_group": "I-4", "property": "refractive index and optical absorption", "method": {"name": "r²SCAN+rVV10 by independent particles, moved to HSE06's gap, without excitons, local fields, phonons or spin–orbit coupling", "program": "dft", "known_error": "In our tests on 54 crystals with direct gaps over 1.2 eV, it missed the refractive index measured below the gap by 3% on average, while Abbe numbers were about a quarter too high, and absorption near the edge was often only half the measured."}, "notes": ["If p, d or f levels of Te form a band edge, spin–orbit coupling mixes them, which can shrink the spread between polarisations.", "The onsets share the error of HSE06's gap. In our tests on 80 compounds of Cu or Ag, HSE06 missed the measured gap by 0.35 eV on average, and was usually too narrow.", "The remaining notes are on the crystal's structure and ground state.", "r²SCAN+rVV10 puts Cu's and Ag's filled d levels too high, so such a compound's gap is typically 0.6 to 1.1 eV too narrow, and can close.", "With spin–orbit coupling a gap in r²SCAN+rVV10 is usually too narrow, so it needn't be nearer the real one than the gap without."], "caution": "Some of these results are doubtful; see the notes after them.", "structure": {"cell": {"a": 6.338, "c": 12.03}, "sites": [["Ag", "2a", 0, 0, 0], ["Ag", "2c", 0, 0.5, 0.25], ["Ga", "2b", 0, 0, 0.5], ["Al", "2d", 0, 0.5, 0.75], ["Te", "8g", 0.2304, 0.25, 0.6254]], "relaxed_in": "r²SCAN+rVV10", "starting_structure": "a calculated one from the Open Quantum Materials Database"}, "values": {"refractive_index_at_long_wavelengths": 2.87, "electronic_permittivity": 8.25, "refractive_index_at_589_nm": 3.41, "refractive_index_at_589_nm_by_polarisation": {"across c": 3.42, "along c": 3.39}, "birefringence_at_long_wavelengths": 0.017, "birefringence_at_589_nm": 0.021, "abbe_number": null, "onset_of_direct_absorption_at_1_per_μm_eV": 1.81, "onset_above_band_gap_eV": 0.17, "onset_of_direct_absorption_at_10_per_μm_eV": 2.45, "direct_absorption_at_589_nm_per_μm": 3.8, "efficiency_of_an_ideal_solar_cell_0.5_μm_thick_by_direct_absorption_percent": 25.3}, "ground_state": {"method": "r²SCAN+rVV10", "program": "dft", "energy_above_hull_meV_per_atom": 1, "magnetic_order": "none"}, "notes_on_the_results": {"notes": ["Every transition is moved up by 0.45 eV, which makes the least direct gap 1.64 eV, as in HSE06. That is also its band gap.", "The transition across r²SCAN+rVV10's least direct gap, at Γ, is allowed: its Kane energy 2|p|²/m is 3.2 eV, as a mean over polarisations (0.00 across c and 9.7 along c).", "Some polarisation reaches 1 per μm at 1.68 eV, and at 1.85 eV all of them do, a spread of 0.17 eV. By axis, it is first reached at 1.85 eV across c and 1.68 eV along c.", "Up to 9 eV, the mean ε₂, smoothed, has peaks of 8.9 at 2.8 eV, 8.4 at 3.7 eV and 13 at 5.1 eV.", "Light of 589 nm lies above the direct gap, so the index there is the real part of a complex one, which we haven't tested and which can change fast with the wavelength. The mean index rises by 0.6219 from 656 to 486 nm, for an Abbe number of 3.9, which doesn't count, since the crystal absorbs at or near those wavelengths.", "Sunlight (AM1.5G) offers 24.3 mA/cm² above the band gap of 1.64 eV, of which a film 500 nm thick on a mirror, with no reflection at its front, absorbs 20.5. With only the radiative loss of a perfect absorber with that gap, a film's efficiency would be 25.3%.", "Spin–orbit coupling, which is left out, narrows the least direct gap by 0.21 eV, and may move the onsets by as much. The absorption at 589 nm could then be much stronger."]}, "run_times": {"this_property": ["HSE06 single point with band energies (8 atoms, 75 k-points, bands at 4 k-points): 73 s on 16 vCPUs (AMD EPYC).", "r²SCAN+rVV10 single point with independent-particle optics, 2 runs (8 atoms, 75 k-points): 58 s (1 k-point for the optics, 14 empty bands) and 1.8 min (43 empty bands) on 4 vCPUs.", "Together these used 31 vCPU-minutes."]}}